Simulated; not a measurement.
{"formula": "Rh2AgB", "space_group": "R3m", "property": "electric field gradients and quadrupole couplings", "method": {"name": "r²SCAN", "program": "dft", "known_error": "In our tests on 74 crystals, 83 quadrupole couplings of various elements lay typically 10% from the measured ones, and within 25% four times in five, though small ones can be far off."}, "notes": ["The gradients are for atoms at rest. Vzz is the tensor's principal value of largest size. A coupling is the size of eQVzz/h, for the isotope's tabulated quadrupole moment Q (Stone, IAEA, INDC(NDS)-0833, 2021). A site's number counts its element's sites in the structure's order."], "caution": "Some of these results are doubtful; see the notes after them.", "structure": {"cell": {"a": 2.877, "c": 21.877}, "sites": [["Rh", "3a", 0, 0, 0], ["Rh", "3a", 0, 0, 0.2156], ["Ag", "3a", 0, 0, 0.4416], ["B", "3a", 0, 0, 0.6075]], "relaxed_in": "r²SCAN", "starting_structure": "a calculated one from the Alexandria database"}, "values": {"sites": {"Rh1": {"Vzz_1e21_V_per_m2": -0.86, "asymmetry": 0.0}, "Rh2": {"Vzz_1e21_V_per_m2": -0.97, "asymmetry": 0.0}, "Ag": {"Vzz_1e21_V_per_m2": -1.83, "asymmetry": 0.0}, "B": {"Vzz_1e21_V_per_m2": -0.27, "asymmetry": 0.0, "Vzz_axis": "along c", "isotope": "11B", "quadrupole_coupling_size_MHz": 0.266, "highest_NQR_line_MHz": 0.133}}}, "ground_state": {"method": "r²SCAN", "program": "dft", "energy_above_hull_meV_per_atom": 82, "magnetic_order": "none"}, "notes_on_the_results": {"notes": ["By Löwdin's projections, B's p orbital along the axis of Vzz holds 0.85 electrons, and the two across it 0.76 each on average. These counts move charge from anions to cations, so they compare only between sites with like neighbours, and to about 0.03 electron. In our tests an imbalance of under 0.2 electron followed the gradient poorly.", "At Rh1, Rh2 and Ag, a coarser mesh of k-points may change the gradient by up to a quarter, or by 0.04 × 10²¹ V/m² where it is small."]}, "run_times": {"this_property": ["r²SCAN single point with electric field gradients (4 atoms, 21,168 k-points): 36 s on 16 vCPUs (Intel Xeon).", "r²SCAN single point with electric field gradients (4 atoms, 8,464 k-points): 76 s on 4 vCPUs (Intel Xeon).", "r²SCAN single point (4 atoms, 4,563 k-points): 72 s on 4 vCPUs (Intel Xeon).", "Together these used 19 vCPU-minutes."]}}